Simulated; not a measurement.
{"formula": "Sr2CaTeO6", "space_group": "P2_1/c", "property": "phonon spectrum", "method": {"name": "harmonic phonons by finite displacements in r²SCAN", "program": "The DFT code for the forces and phonopy 4.13 for the interpolation, with our own scripts for the force constants and sums", "known_error": "In our tests of r²SCAN on insulators without moments, the highest optical frequency at Γ, without any longitudinal shift, was typically 1.3% from the measured one (91 crystals) and the entropy at 298 K 1.2% (62), with nine in ten within about 6 and 4%, but one soft polar mode was 30% too low."}, "notes": ["The force constants are from frozen waves at 8 distinct wavevectors, on a superlattice that is at least 11 Å across.", "The LO–TO splitting is from Born charges and ε∞ found by perturbation theory with r²SCAN.", "The optical frequencies at Γ are without the shift of the longitudinal modes.", "The sums over the modes are given whether or not the crystal survives to each temperature, and leave out anharmonicity and thermal expansion.", "An instability between the calculated wavevectors could be missed, as could a weak one to a uniform strain.", "The Debye temperature is that of a Debye spectrum with the same mean frequency, and can lie far from the usual one, which rests on the sound waves.", "The dispersion's lines are in the reciprocal axes of the conventional cell, and run from Γ up to the wave that doubles the primitive cell. A point with * is interpolated, which is least sure for the lowest branches, and can make a real mode imaginary. At ζ = 0 the longitudinal modes have their shift for that direction.", "Wavevectors q are in the reciprocal axes of the conventional cell.", "The values leave out spin–orbit coupling.", "The remaining notes are on the crystal's structure and ground state.", "The gap in r²SCAN is typically 20 to 30% too narrow, by our tests."], "values": {"has_imaginary_modes": false, "highest_frequency_cm-1": 735, "optical_frequencies_at_gamma_cm-1": [91, 98, 108, 110, 112, 114, 121, 125, 136, 136, 141, 144, 149, 150, 156, 158, 166, 169, 189, 231, 237, 238, 251, 258, 262, 269, 270, 280, 286, 295, 301, 325, 339, 379, 381, 387, 396, 403, 415, 419, 424, 425, 428, 451, 481, 591, 598, 598, 634, 636, 644, 645, 649, 653, 690, 726, 732], "highest_longitudinal_frequency_at_gamma_cm-1": 735, "frequencies_at_zone_boundary_cm-1": {"q = (0, 0, 1/2)": [64, 64, 67, 67, 102, 102, 110, 110, 116, 116, 126, 126, 133, 133, 152, 152, 160, 160, 171, 171, 185, 185, 227, 227, 253, 253, 263, 263, 279, 279, 288, 288, 295, 295, 329, 329, 381, 381, 399, 399, 415, 415, 426, 426, 439, 439, 472, 472, 595, 595, 613, 613, 636, 636, 648, 648, 721, 721, 730, 730], "q = (0, 1/2, 1/2)": [71, 71, 89, 89, 94, 94, 96, 96, 114, 114, 121, 121, 154, 154, 158, 158, 171, 171, 180, 180, 182, 182, 219, 219, 266, 266, 269, 269, 280, 280, 285, 285, 303, 303, 326, 326, 388, 388, 402, 402, 402, 402, 417, 417, 454, 454, 460, 460, 599, 599, 605, 605, 636, 636, 643, 643, 731, 731, 732, 732], "q = (1/2, 0, 0)": [72, 79, 85, 88, 94, 96, 98, 104, 106, 116, 120, 125, 144, 144, 146, 155, 158, 162, 176, 180, 182, 184, 217, 231, 253, 258, 269, 270, 276, 279, 288, 289, 303, 303, 319, 328, 384, 389, 392, 394, 397, 400, 414, 423, 461, 461, 472, 474, 597, 597, 605, 605, 634, 634, 641, 643, 729, 732, 732, 733], "q = (1/2, 1/2, 1/2)": [75, 75, 87, 87, 97, 97, 102, 102, 116, 116, 126, 126, 131, 131, 144, 144, 164, 164, 172, 172, 189, 189, 241, 241, 241, 241, 249, 249, 266, 266, 296, 296, 308, 308, 333, 333, 381, 381, 408, 408, 409, 409, 421, 421, 452, 452, 485, 485, 599, 599, 638, 638, 644, 644, 652, 652, 689, 689, 726, 726], "q = (1/2, 1/2, 0)": [80, 80, 82, 82, 99, 99, 103, 103, 112, 112, 116, 116, 153, 153, 153, 153, 163, 163, 169, 169, 184, 184, 233, 233, 246, 246, 260, 260, 264, 264, 300, 300, 314, 314, 330, 330, 382, 382, 397, 397, 410, 410, 416, 416, 467, 467, 473, 473, 602, 602, 625, 625, 639, 639, 648, 648, 706, 706, 727, 727], "q = (0, 1/2, 0)": [82, 82, 86, 86, 98, 98, 104, 104, 109, 109, 120, 120, 137, 137, 164, 164, 165, 165, 172, 172, 188, 188, 225, 225, 256, 256, 266, 266, 280, 280, 281, 281, 310, 310, 329, 329, 381, 381, 402, 402, 414, 414, 418, 418, 448, 448, 466, 466, 602, 602, 607, 607, 641, 641, 645, 645, 723, 723, 729, 729], "q = (1/2, 0, 1/2)": [82, 82, 86, 86, 96, 96, 103, 103, 113, 113, 123, 123, 140, 140, 149, 149, 158, 158, 174, 174, 177, 177, 228, 228, 250, 250, 273, 273, 281, 281, 290, 290, 291, 291, 330, 330, 387, 387, 395, 395, 398, 398, 420, 420, 459, 459, 479, 479, 597, 597, 611, 611, 635, 635, 645, 645, 723, 723, 731, 731]}, "dispersion_cm-1": {"(ζ, 0, 0)": {"ζ = 0": [0, 0, 0, 91, 98, 108, 110, 112, 114, 125, 126, 135, 136, 141, 148, 149, 150, 158, 166, 169, 180, 189, 231, 237, 238, 252, 258, 264, 270, 279, 286, 295, 296, 308, 325, 339, 379, 381, 390, 403, 414, 419, 424, 425, 428, 451, 477, 481, 591, 598, 598, 634, 636, 645, 648, 653, 690, 726, 732, 734], "ζ = 1/4*": [54, 61, 86, 87, 95, 99, 102, 107, 115, 117, 121, 139, 139, 140, 149, 152, 156, 162, 166, 167, 174, 178, 232, 234, 245, 253, 265, 269, 276, 283, 288, 293, 298, 302, 327, 331, 379, 384, 389, 399, 407, 409, 417, 425, 442, 460, 475, 478, 594, 598, 600, 623, 634, 635, 644, 646, 716, 729, 732, 732], "ζ = 1/2": [72, 79, 85, 88, 94, 96, 98, 104, 106, 116, 120, 125, 144, 144, 146, 155, 158, 162, 176, 180, 182, 184, 217, 231, 253, 258, 269, 270, 276, 279, 288, 289, 303, 303, 319, 328, 384, 389, 392, 394, 397, 400, 414, 423, 461, 461, 472, 474, 597, 597, 605, 605, 634, 634, 641, 643, 729, 732, 732, 733]}, "(0, ζ, 0)": {"ζ = 0": [0, 0, 0, 91, 98, 108, 110, 112, 116, 121, 125, 135, 136, 141, 144, 149, 156, 158, 162, 169, 182, 189, 231, 238, 243, 251, 260, 262, 269, 277, 280, 295, 301, 301, 330, 339, 381, 387, 396, 403, 415, 419, 423, 425, 428, 451, 458, 483, 591, 598, 598, 634, 644, 644, 649, 653, 690, 726, 731, 732], "ζ = 1/4*": [48, 52, 72, 93, 99, 102, 107, 112, 115, 117, 120, 128, 134, 142, 153, 157, 158, 162, 168, 168, 172, 195, 229, 230, 248, 254, 262, 264, 272, 279, 290, 291, 298, 312, 326, 334, 382, 384, 396, 405, 413, 415, 423, 424, 428, 458, 459, 476, 596, 600, 601, 623, 643, 643, 644, 649, 706, 727, 729, 732], "ζ = 1/2": [82, 82, 86, 86, 98, 98, 104, 104, 109, 109, 120, 120, 137, 137, 164, 164, 165, 165, 172, 172, 188, 188, 225, 225, 256, 256, 266, 266, 280, 280, 281, 281, 310, 310, 329, 329, 381, 381, 402, 402, 414, 414, 418, 418, 448, 448, 466, 466, 602, 602, 607, 607, 641, 641, 645, 645, 723, 723, 729, 729]}, "(0, 0, ζ)": {"ζ = 0": [0, 0, 0, 91, 98, 108, 112, 112, 114, 125, 125, 135, 136, 141, 149, 150, 156, 158, 166, 169, 176, 189, 231, 237, 238, 253, 258, 263, 270, 279, 286, 291, 300, 308, 325, 339, 379, 381, 396, 403, 414, 419, 424, 425, 428, 451, 467, 481, 591, 598, 598, 635, 636, 645, 648, 653, 690, 726, 732, 735], "ζ = 1/4*": [34, 36, 64, 86, 90, 103, 108, 112, 113, 123, 128, 129, 137, 139, 146, 154, 155, 162, 166, 178, 181, 184, 224, 230, 247, 254, 260, 263, 271, 283, 288, 290, 295, 303, 326, 335, 380, 382, 396, 402, 414, 417, 425, 427, 429, 448, 468, 478, 592, 597, 601, 633, 635, 636, 648, 648, 704, 727, 732, 732], "ζ = 1/2": [64, 64, 67, 67, 102, 102, 110, 110, 116, 116, 126, 126, 133, 133, 152, 152, 160, 160, 171, 171, 185, 185, 227, 227, 253, 253, 263, 263, 279, 279, 288, 288, 295, 295, 329, 329, 381, 381, 399, 399, 415, 415, 426, 426, 439, 439, 472, 472, 595, 595, 613, 613, 636, 636, 648, 648, 721, 721, 730, 730]}}, "density_of_states": {"bin_width_cm-1": 40, "percent_of_modes": [0, 3, 14, 10, 9, 3, 9, 7, 3, 6, 8, 6, 0, 0, 2, 7, 4, 2, 5]}, "mean_frequency_cm-1": 328, "mean_frequency_by_element_cm-1": {"Sr": 129, "Ca": 262, "Te": 265, "O": 415}, "debye_temperature_of_the_mean_frequency_K": 628, "widest_gap_cm-1": 106, "branch_groups": [{"branches": 22, "range_cm-1": [0, 195], "kinetic_energy_percent": {"Sr": 50, "O": 30, "Te": 16}}, {"branches": 14, "range_cm-1": [217, 339], "kinetic_energy_percent": {"O": 56, "Ca": 35}}, {"branches": 12, "range_cm-1": [378, 485], "kinetic_energy_percent": {"O": 85, "Te": 12}}, {"branches": 8, "range_cm-1": [591, 653], "kinetic_energy_percent": {"O": 95}}, {"branches": 4, "range_cm-1": [689, 735], "kinetic_energy_percent": {"O": 94}}], "zero_point_energy_meV_per_atom": 60.9, "vibrational_free_energy_meV_per_atom": {"50 K": 61, "100 K": 59, "200 K": 48, "298 K": 29, "600 K": -65, "1000 K": -247}, "vibrational_entropy_J_per_K_mol_atoms": {"50 K": 1.6, "100 K": 5.9, "200 K": 14.7, "298 K": 21.9, "600 K": 37.1, "1000 K": 49.4}, "isochoric_heat_capacity_J_per_K_mol_atoms": {"50 K": 3.7, "100 K": 9.2, "200 K": 16.2, "298 K": 19.7, "600 K": 23.3, "1000 K": 24.3}, "isochoric_specific_heat_at_298_K_J_per_g_K": 0.449, "mean_on_site_force_constant_N_per_m": {"Sr": 106, "Ca": 177, "Te": 762, "O": 198}, "rms_displacement_along_one_axis_at_298_K_Å": {"Sr": 0.087, "Ca": 0.07, "Te": 0.055, "O": 0.093}, "rms_displacement_along_one_axis_at_0_K_Å": {"Sr": 0.041, "Ca": 0.043, "Te": 0.028, "O": 0.059}, "rms_displacement_by_axis_at_298_K_Å": {"Sr": {"a": 0.086, "b": 0.088, "c": 0.086}, "Ca": {"a": 0.07, "b": 0.07, "c": 0.071}, "Te": {"a": 0.055, "b": 0.055, "c": 0.054}, "O": {"a": 0.091, "b": 0.095, "c": 0.093}}}, "structure": {"cell": {"a": 5.795, "b": 5.858, "c": 10.037, "beta": 125.04}, "sites": [["Sr", "4e", 0.258, 0.0362, 0.7499], ["Ca", "2a", 0, 0, 0], ["Te", "2d", 0.5, 0, 0.5], ["O", "4e", 0.1958, 0.0226, 0.2723], ["O", "4e", 0.273, 0.6927, 0.0379], ["O", "4e", 0.3551, 0.2342, 0.0435]], "relaxed_in": "r²SCAN", "starting_structure": "a measured one from the Crystallography Open Database"}, "ground_state": {"method": "r²SCAN", "program": "dft", "energy_above_hull_meV_per_atom": 0, "magnetic_order": "none"}, "notes_on_the_results": {"notes": ["The zone's boundary is listed only where a wave doubles the cell. The softest mode there has 47% of its kinetic energy on Sr, 24% on Te and 22% on O, and moves the atoms mostly along a."]}, "run_times": {"this_property": ["r²SCAN single point, 37 runs (20 atoms, 32 k-points): 20 to 30 s each on 4 vCPUs (AMD EPYC), summing to 16 min.", "r²SCAN single point, 108 runs (40 atoms, 16 k-points): 11 to 27 s each on 16 vCPUs (AMD EPYC), summing to 29 min.", "r²SCAN DFPT permittivity and Born charges with their ground state (20 atoms, 36 k-points, further k-points of its own for the field's response): 15 s on 16 vCPUs (AMD EPYC).", "phonopy, phonon spectrum and thermal properties from given force constants (20 atoms): 12 s on 4 vCPUs (Intel Xeon).", "phonopy, phonon density of states from given force constants (20 atoms): 5 s on 4 vCPUs (Intel Xeon).", "phonopy, phonon dispersion from given force constants (20 atoms): 2 s on 4 vCPUs (Intel Xeon).", "Together these used 9.0 vCPU-hours."]}}